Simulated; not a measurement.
{"formula": "NiMn3O8", "space_group": "R-3m", "property": "refractive index and optical absorption", "method": {"name": "r²SCAN+U by independent particles, moved to HSE06's gap, without excitons, local fields, phonons or spin–orbit coupling", "program": "dft", "known_error": "In our test on pyrite, in which so large a shift was set by d levels, this method put the edge of absorption over 1 eV too high."}, "notes": ["In a magnet one shift for all transitions is crude, and those within an ion's own shell, which colour many such crystals, are missing.", "The onsets share the error of HSE06's gap. In our tests on 44 magnetic insulators of 3d metals, HSE06 missed the measured gap, mostly an edge of absorption, by 0.7 eV on average, and was usually too wide.", "The remaining notes are on the crystal's structure and ground state.", "In our tests on oxides, the gap in r²SCAN with a U missed measured ones by 0.5 eV on average, and was about as often too wide as too narrow.", "r²SCAN+U can choose the wrong magnetic order, or give one to a crystal that really has none."], "caution": "Some of these results are doubtful; see the notes after them.", "values": {"refractive_index_at_long_wavelengths": 2.55, "electronic_permittivity": 6.5, "refractive_index_at_589_nm": 2.76, "refractive_index_at_589_nm_by_polarisation": {"across c": 2.71, "along c": 2.84}, "birefringence_at_long_wavelengths": 0.073, "birefringence_at_589_nm": 0.133, "abbe_number": 8.9, "onset_of_direct_absorption_at_1_per_μm_eV": 2.96, "onset_above_band_gap_eV": 0.17, "onset_of_direct_absorption_at_10_per_μm_eV": 3.2, "direct_absorption_at_589_nm_per_μm": 0, "efficiency_of_an_ideal_solar_cell_0.5_μm_thick_by_direct_absorption_percent": 4.9}, "structure": {"cell": {"a": 5.706, "c": 13.668}, "sites": [["Ni", "3a", 0, 0, 0], ["Mn", "9d", 0.5, 0, 0.5], ["O", "6c", 0, 0, 0.2373], ["O", "18h", 0.1468, 0.8532, 0.0866]], "relaxed_in": "r²SCAN+U (U = 2.4 eV on Ni and 1.7 eV on Mn)", "starting_structure": "a calculated one from the Alexandria database"}, "ground_state": {"method": "r²SCAN+U", "program": "dft", "energy_above_hull_meV_per_atom": 122, "magnetic_order": "antiferromagnetic"}, "notes_on_the_results": {"notes": ["The shift to HSE06's gap, of 1.12 eV, is probably set by d or f levels. It would then be false for the other transitions, and this spectrum far from the real one.", "Every transition is moved up by 1.12 eV, which makes the least direct gap 2.90 eV, as in HSE06. The band gap in HSE06 is 2.79 eV, and without phonons nothing is absorbed between the two.", "The transition across r²SCAN+U's least direct gap is forbidden or nearly so: its Kane energy 2|p|²/m is under 0.01 eV. The first transition at that point whose mean Kane energy is 1 eV or more lies 1.66 eV higher.", "The polarisations' onsets lie close together: their spread, from where one reaches 1 per μm to where all do, is 0.05 eV.", "Up to 10 eV, the mean ε₂, smoothed by 0.1 eV, has peaks of 4.6 at 3.5 eV and 13 at 4.5 eV.", "Sunlight (AM1.5G) offers 3.2 mA/cm² above the band gap of 2.79 eV, of which a film 500 nm thick on a mirror, with no reflection at its front, absorbs 2.1 by direct transitions. With only the radiative loss of a perfect absorber with that gap, a film's efficiency would be 4.9%.", "If this gap lies between the filled and the empty d levels of Ni, HSE06 may overstate it, since in pyrite it sets such levels over 1 eV farther apart than GW does (Zhang and Jiang, 2021, Front. Chem. 9, 747972). The onsets would then be too high, and the index too low.", "The remaining notes are on the crystal's structure and ground state.", "Another structure of this formula, one from the Materials Project in space group R-3m too but with its atoms arranged differently, lies 9 meV per atom below the crystal."]}, "run_times": {"this_property": ["HSE06 single point with band energies (24 atoms, 32 k-points, bands at 2 k-points, spin-polarised): 2.0 min on 16 vCPUs (AMD EPYC).", "r²SCAN+U single point with independent-particle optics (24 atoms, 200 k-points, 212 bands, k·p interpolation between the k-points, spin-polarised): 1.9 min on 16 vCPUs (Intel Xeon).", "r²SCAN+U single point with independent-particle optics (24 atoms, 200 k-points, 1 k-point for the optics, 73 empty bands, spin-polarised): 82 s on 16 vCPUs (Intel Xeon).", "Together these used 84 vCPU-minutes."]}}